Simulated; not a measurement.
{"formula": "SrCaMg30O32", "space_group": "P4/mmm", "property": "refractive index and optical absorption", "method": {"name": "r²SCAN by independent particles, moved to HSE06's gap, without excitons, local fields, phonons or spin–orbit coupling", "program": "dft", "known_error": "In our tests on 54 crystals with direct gaps over 1.2 eV, it missed the refractive index measured below the gap by 3% on average, while Abbe numbers were about a quarter too high, and absorption near the edge was often only half the measured."}, "notes": ["The onsets rest on HSE06's gap, which is too narrow in such oxides, and leave out excitons, which lower a real edge and so take back some of that error: little of it in MgO, and more than all of it in cubic Li₂O.", "The remaining notes are on the crystal's structure and ground state.", "The gap in r²SCAN is typically 20 to 30% too narrow, by our tests."], "caution": "The crystal's structure or ground state is in some doubt; see the notes after the results.", "values": {"refractive_index_at_long_wavelengths": 1.71, "electronic_permittivity": 2.92, "refractive_index_at_589_nm": 1.73, "birefringence_at_long_wavelengths": 0.001, "birefringence_at_589_nm": 0.001, "abbe_number": 62, "onset_of_direct_absorption_at_1_per_μm_eV": 6.2, "onset_above_band_gap_eV": 0.01, "onset_of_direct_absorption_at_10_per_μm_eV": 6.8, "direct_absorption_at_589_nm_per_μm": 0, "efficiency_of_an_ideal_solar_cell_0.5_μm_thick_by_direct_absorption_percent": 0.0}, "structure": {"cell": {"a": 8.54, "c": 8.536}, "sites": [["Sr", "1a", 0, 0, 0], ["Ca", "1c", 0.5, 0.5, 0], ["Mg", "1b", 0, 0, 0.5], ["Mg", "1d", 0.5, 0.5, 0.5], ["Mg", "2e", 0, 0.5, 0.5], ["Mg", "2f", 0, 0.5, 0], ["Mg", "4j", 0.2521, 0.2521, 0], ["Mg", "4k", 0.2502, 0.2502, 0.5], ["Mg", "8s", 0.2549, 0, 0.2555], ["Mg", "8t", 0.2473, 0.5, 0.2536], ["O", "2g", 0, 0, 0.2705], ["O", "2h", 0.5, 0.5, 0.2628], ["O", "4i", 0, 0.5, 0.256], ["O", "4l", 0.269, 0, 0], ["O", "4m", 0.2532, 0, 0.5], ["O", "4n", 0.2403, 0.5, 0], ["O", "4o", 0.2489, 0.5, 0.5], ["O", "8r", 0.2499, 0.2499, 0.25]], "relaxed_in": "r²SCAN", "starting_structure": "a calculated one from the Materials Project"}, "ground_state": {"method": "r²SCAN", "program": "dft", "energy_above_hull_meV_per_atom": 58, "magnetic_order": "none"}, "notes_on_the_results": {"notes": ["Every transition is moved up by 0.85 eV, which makes the least direct gap 6.18 eV, as in HSE06. That is also its band gap. The calculated cell is nearly 32 copies of a smaller one, whose bands it folds together, so the least direct gap here may be an indirect gap of that smaller cell.", "The transition across r²SCAN's least direct gap, at Γ in this cell's folded zone, is allowed: its Kane energy 2|p|²/m is 10.72 eV, as a mean over polarisations (10 across c and 11 along c). That is summed over the 3 transitions within about 0.03 eV of the lowest.", "The polarisations' onsets lie close together: their spread, from where one reaches 1 per μm to where all do, is 0.03 eV.", "Up to 13 eV, the mean ε₂, smoothed by 0.1 eV, has peaks of 4.3 at 10.2 eV and 3.6 at 12.7 eV.", "The remaining notes are on the crystal's structure and ground state.", "Learned potentials relaxed some other structures of this formula and put them higher, and DFT didn't calculate them, so one may still be lower."]}, "run_times": {"this_property": ["HSE06 single point with band energies (64 atoms, 3×3×3 k-mesh, bands at 5 k-points): 58 s on 32 vCPUs (AMD EPYC).", "r²SCAN single point with independent-particle optics (64 atoms, 36 k-points, 418 bands, k·p interpolation between the k-points): 1.9 min on 16 vCPUs (Intel Xeon).", "r²SCAN single point with independent-particle optics (64 atoms, 36 k-points, 1 k-point for the optics, 113 empty bands): 23 s on 16 vCPUs (Intel Xeon).", "Together these used 68 vCPU-minutes."]}}